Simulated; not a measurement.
{"property": "formation energy and charge levels of a defect in a 2D semiconductor or insulator", "host": "monolayer h-BN (honeycomb)", "formula": "BN", "defect": "Mo on a site of B", "symbol": "Mo_B", "series": ["Atoms on a site of B, in monolayer h-BN, with what is put in changing", "Monolayers with Mo on the site of a cation, with the host changing"], "method": "Plane-wave PAW DFT in our DFT code, on a free-standing monolayer that repeats only in its plane, with no symmetry and no vibrations. r²SCAN+rVV10 made 67 rough relaxations in a cell of 50 sites at one k-point, from different sites, remade bonds, random moves and net spins, and from the lowest neutral shapes among 120 relaxations in the learned potential PET-MAD and in another. r²SCAN+rVV10 relaxed the lowest few at each charge in the main cell of 162 sites at Γ, and HSE06, which has no dispersion here, relaxed the lowest few of those, and each charge's shape at the next. r²SCAN+rVV10 also tried HSE06's lowest. rev-vdW-DF2 relaxed only r²SCAN+rVV10's lowest, or failing that HSE06's. Each of these three functionals has its own lattice, which is held. Forces were brought under 0.025 eV/Å. The charges from −2 to +2 were tried. The screened hybrid is a single point on HSE06's structure. It is r²SCAN with a share of exact exchange that follows the sheet's calculated screening, from 18% at short range to 100% at long range. Spin–orbit coupling is only in the values that name it, which are single points with any moment along the normal. Each listed charge's lowest state in the main cell was tested by our DFT code's search for lower electronic states. A charged cell is corrected to a lone defect by our own form of the dielectric-slab correction (after Komsa and others, Phys. Rev. X 4, 031044), with r²SCAN+rVV10's static polarisabilities and the far atoms' potentials.", "lab_check_and_known_error": "This kind missed its lab check for levels, sites and ionisation energies, and passed it for the type of doping. The levels were measured by tunnelling in Mo and W dichalcogenides on substrates, while these sheets are free, and are themselves uncertain by 0.1 to 0.35 eV. With spin–orbit shifts added, HSE06's one-electron levels missed 21 measured depths by 0.30 eV on average (14% of the gap, against a mark of 10%), mostly by being shallower, and ordered 87% of clearly different pairs rightly. Its charge transition levels missed 12 by 0.29 eV (15%), the screened hybrid's by 0.27 (14%), and both ordered only 55% rightly. HSE06 had the measured type of doping in 24 of 26 cases, and the site, shape or spin in 10 of 14, some of them measured on thicker crystals, and two hosts' ionisation energies missed by 3% on average. Before doubtful measurements were set aside those were 25 of 29, 10 of 15 and, for three hosts, 6%. No formation energy was checked against a measurement. In r²SCAN+rVV10, and mostly in Mo and W dichalcogenides, a cell about twice as large moved formation energies and levels by 0.02 eV on average (under 1% of the mean energy or gap), though a shallow carrier's can move by 0.2. In that functional VASP repeated 49 formation energies to 0.02 eV on average (0.7% of their mean size), and 99 levels to under 0.01 eV (0.3% of the gap). In 59 cases from across this kind, a search with three times the starts found an HSE06 state that was over 0.1 eV lower (4% of a typical gap) at 10 of 195 charges, by up to 0.85 eV, though at none in a Mo or W dichalcogenide.", "definitions": "A defect counts as named while its guests stay near their sites and no other atom leaves its own by most of a bond. Other defects of the same atoms, such as swaps, weren't searched in full. Charge transition levels are thermodynamic, between the lowest shapes and spins found at each charge, and include the weakly screened energy of charging a sheet in vacuum. Of the band gaps, only the screened hybrid's and G₀W₀'s have that energy too, so a level just beyond another method's edge (a negative depth) can be inside a free sheet's gap. The screened hybrid's depths can be a few tenths of an eV too large, as its gap is mostly wider than G₀W₀'s and lacks spin–orbit coupling. A substrate or a dielectric would narrow the gap, and make donors and acceptors shallower. A carrier spreads over the cell if its mean weight on the outer half of the atoms is over 60% of that on all. A charge that is only such a carrier isn't counted, and a method that doesn't hold a charge has no value for its levels. A defect that is positive at mid-gap acts as a donor, and one that is negative as an acceptor, while a neutral one may still be a deep trap. There two charges are given where a level lies within 0.1 eV, and a neutral defect's spread carrier counts as given up. The screening length is 2π times the in-plane polarisability. One-electron levels are Kohn–Sham eigenvalues above that method's valence band, aligned by the far atoms with no charge correction. They're among the ten bands on either side of the last filled one, less those that spread over the cell. Without spin or spin–orbit coupling each holds two electrons. HSE06's solid reservoirs have r²SCAN+rVV10's cells, which are scaled to its own minimum unless they hold layers, chains or molecules. In a limit that is rich in one of the host's elements, the monolayer sets the other's, and no further compound is considered. A method in which the monolayer is unstable against its elements has no such limits. Heights count from the bent sheet, and nearest atoms are in Å from the defect's middle, with z along the normal. Moments are Hirshfeld's. A small v is a vacancy.", "notes": ["The bottom of this sheet's conduction band is a weakly bound state near the vacuum level, so depths from it are less sure.", "Mo_B(+1) bends or strains the whole cell, so its energy depends on the cell's size.", "Mo_B(-1) bends or strains the whole cell, so its energy depends on the cell's size.", "In HSE06 the level to the charge +2 lies well inside the valence band, and isn't listed.", "At the charge -2, HSE06 didn't hold a further electron at the defect."], "host_values": {"lattice_constants_Å": {"HSE06": [2.495], "r²SCAN+rVV10": [2.499], "rev-vdW-DF2": [2.509]}, "bonds_in_HSE06_Å": {"B–N": [1.44]}, "band_gap_eV": {"HSE06": 5.67, "screened hybrid": 7.72, "r²SCAN+rVV10": 5.21, "rev-vdW-DF2": 4.36, "r²SCAN+rVV10 with spin–orbit coupling": 5.21, "G₀W₀ from r²SCAN, on HSE06's structure": 7.34}, "valence_band_from_the_vacuum_eV": {"HSE06": -6.57, "screened hybrid": -7.85, "r²SCAN+rVV10": -6.04, "rev-vdW-DF2": -5.97, "r²SCAN+rVV10 with spin–orbit coupling": -6.04}, "static_screening_length_in_r²SCAN+rVV10_Å": 8.6, "formation_energy_eV_per_formula_unit": {"HSE06": -2.67, "r²SCAN+rVV10": -2.69, "rev-vdW-DF2": -2.55}}, "formation_energy_when_neutral_eV": {"caution": "Some of these results are doubtful; see the notes after them.", "from bcc Mo and α-B": {"HSE06": 6.6, "r²SCAN+rVV10": 6.75, "rev-vdW-DF2": 7.02}, "on the two limits": "They are lower bounds, since a guest's own compounds with the host's elements may form first, which can raise them by several eV.", "B-rich, with Mo from bcc Mo": {"HSE06": 6.6, "r²SCAN+rVV10": 6.75, "rev-vdW-DF2": 7.02}, "N-rich, with Mo from bcc Mo": {"HSE06": 3.93, "r²SCAN+rVV10": 4.07, "rev-vdW-DF2": 4.47}, "notes_on_the_results": {"caution": ["The defect bends or strains the whole cell, so its energies depend on the cell's size, and a substrate would change them."]}}, "charge_with_the_Fermi_level_at_mid_gap": {"HSE06": "0", "screened hybrid": "0", "r²SCAN+rVV10": "0", "rev-vdW-DF2": "0"}, "charges_stable_within_the_gap": {"HSE06": [1, 0, -1], "screened hybrid": [1, 0, -1]}, "charge_transition_levels": [{"transition": "(+1/0)", "from_the_vacuum_eV": {"HSE06": -5.79, "screened hybrid": -5.97, "r²SCAN+rVV10": -5.64, "rev-vdW-DF2": -5.55, "r²SCAN+rVV10 with spin–orbit coupling": -5.64}, "above_the_valence_band_eV": {"HSE06": 0.78, "screened hybrid": 1.87, "r²SCAN+rVV10": 0.4, "rev-vdW-DF2": 0.42, "r²SCAN+rVV10 with spin–orbit coupling": 0.4}, "below_the_conduction_band_eV": {"HSE06": 4.89, "screened hybrid": 5.85, "r²SCAN+rVV10": 4.81, "rev-vdW-DF2": 3.94, "r²SCAN+rVV10 with spin–orbit coupling": 4.8}}, {"transition": "(0/-1)", "caution": "Some of these results are doubtful; see the notes after them.", "from_the_vacuum_eV": {"HSE06": -1.4, "screened hybrid": -1.51, "r²SCAN+rVV10": -1.45, "rev-vdW-DF2": -1.61, "r²SCAN+rVV10 with spin–orbit coupling": -1.45}, "above_the_valence_band_eV": {"HSE06": 5.17, "screened hybrid": 6.33, "r²SCAN+rVV10": 4.59, "rev-vdW-DF2": 4.36, "r²SCAN+rVV10 with spin–orbit coupling": 4.59}, "below_the_conduction_band_eV": {"HSE06": 0.5, "screened hybrid": 1.39, "r²SCAN+rVV10": 0.61, "rev-vdW-DF2": 0.0, "r²SCAN+rVV10 with spin–orbit coupling": 0.61}, "notes_on_the_results": {"caution": ["In HSE06, the screened hybrid, r²SCAN+rVV10, rev-vdW-DF2 and r²SCAN+rVV10 with spin–orbit coupling electrons reach far into the cell's vacuum, so that state may not be bound."]}}], "agreement_of_the_methods": "HSE06, r²SCAN+rVV10 and rev-vdW-DF2 agree on the sign of the formation energy from the elements, and span 0.42 eV, or 6% of the largest. HSE06, screened hybrid, r²SCAN+rVV10 and rev-vdW-DF2 agree on its charge at mid-gap. From the vacuum, the 4 functionals' (+1/0) levels span 0.42 eV, or 7% of HSE06's gap. From the vacuum, the 4 functionals' (0/-1) levels span 0.21 eV, or 4% of HSE06's gap.", "states": [{"charge": 1, "method": "HSE06", "net_spin_μB": 2, "structure": "One Mo lies 1.16 Å along the normal and 0.07 Å sideways from a site of B, with 3 N at 1.86 (×2) and 1.90 Å and 2 B at 2.83 Å. The sheet bends by 0.8 Å across the cell.", "largest_moments_μB": ["Mo 1.69", "N 0.09"], "Bader_charges_e": ["Mo +1.79"], "one_electron_levels_in_the_gap_eV": {"HSE06": ["1.62: up, empty, 64% on Mo, 26% on N, 10% on B", "3.71: up, empty, 57% on Mo, 33% on N, 10% on B", "3.85: up, empty, 56% on Mo, 32% on N, 12% on B", "3.94: up, empty, 59% on Mo, 27% on N, 15% on B", "5.47: up, empty, 75% on B, 25% on N", "2.43: down, empty, 68% on Mo, 22% on N, 10% on B", "2.92: down, empty, 75% on Mo, 17% on N, 8% on B", "3.13: down, empty, 68% on Mo, 20% on N, 12% on B", "4.25 (×2): down, empty, 55% on Mo, 32% on N, 13% on B", "4.64: down, empty, 47% on Mo, 31% on N, 22% on B", "5.51: down, empty, 75% on B, 25% on N"], "r²SCAN+rVV10 with spin–orbit coupling": ["0.06: filled", "0.16: filled", "0.78: empty", "1.60: empty", "2.30: empty", "2.33: empty", "2.93: empty", "3.17: empty", "3.34: empty", "3.49: empty", "3.57: empty", "4.12: empty", "4.71: empty", "4.77: empty", "4.96 (×2): empty", "5.01 (×2): empty", "5.13 (×2): empty"]}, "charge_correction_eV": 0.95, "nearest_atoms": ["Mo 0.00 -0.03 1.95", "N 1.38 -0.78 0.96", "N -1.38 -0.78 0.96", "N 0.00 1.70 1.16", "B 2.55 0.04 0.63", "B -2.55 0.04 0.63", "B -1.29 -2.21 0.67", "B 1.29 -2.21 0.67", "B 1.27 2.28 0.75", "B -1.27 2.28 0.75", "N 2.49 1.49 0.64", "N -2.49 1.49 0.64", "N 0.00 -2.87 0.65"]}, {"charge": 0, "method": "HSE06", "net_spin_μB": 3, "structure": "One Mo lies 1.28 Å along the normal from a site of B, with 3 N at 1.94 Å. The sheet bends by 1.0 Å across the cell.", "largest_moments_μB": ["Mo 2.59", "N 0.06", "N 0.06", "N 0.06"], "Bader_charges_e": ["Mo +1.49"], "one_electron_levels_in_the_gap_eV": {"HSE06": ["1.26 (×2): up, filled, 58% on Mo, 30% on N, 11% on B", "1.46: up, filled, 69% on Mo, 25% on N, 6% on B", "4.63: up, empty, 60% on Mo, 25% on N, 15% on B", "4.97 (×2): up, empty, 57% on Mo, 30% on N, 13% on B", "4.80: down, empty, 78% on Mo, 14% on N, 7% on B", "5.03 (×2): down, empty, 67% on Mo, 18% on N, 15% on B", "5.56: down, empty, 38% on N, 37% on B, 25% on Mo", "5.64 (×2): down, empty, 45% on Mo, 31% on N, 24% on B"], "r²SCAN+rVV10 with spin–orbit coupling": ["1.40: filled", "1.47 (×2): filled", "3.92: empty", "4.06 (×2): empty", "4.16: empty", "4.21 (×2): empty", "4.85: empty", "4.90 (×2): empty"]}, "nearest_atoms": ["Mo 0.00 0.01 2.16", "N 0.00 1.64 1.12", "N 1.43 -0.83 1.14", "N -1.43 -0.83 1.15", "B 1.26 2.22 0.74", "B -1.26 2.22 0.75", "B 2.55 -0.02 0.75", "B -2.56 -0.02 0.77", "B 1.29 -2.21 0.78", "B -1.30 -2.21 0.79", "N 2.50 1.44 0.70", "N -2.51 1.44 0.72", "N 0.00 -2.89 0.74"]}, {"charge": -1, "method": "HSE06", "net_spin_μB": 4, "structure": "One Mo lies 1.46 Å along the normal from a site of B, with 3 N at 2.01 Å. The sheet bends by 0.9 Å across the cell.", "largest_moments_μB": ["Mo 3.42", "N 0.07", "N 0.07", "N 0.07"], "Bader_charges_e": ["Mo +0.90"], "one_electron_levels_in_the_gap_eV": {"HSE06": ["0.28 (×2): up, filled, 76% on N, 12% on B, 12% on Mo", "2.09 (×2): up, filled, 66% on Mo, 25% on N, 9% on B", "2.56: up, filled, 69% on Mo, 24% on N, 7% on B", "4.43: up, filled, 70% on Mo, 19% on N, 11% on B", "5.63 (×2): up, empty, 55% on Mo, 28% on N, 17% on B", "0.15: down, filled, 85% on N, 11% on B", "0.55 (×2): down, filled, 82% on N, 15% on B"], "r²SCAN+rVV10 with spin–orbit coupling": ["0.16: filled", "0.33 (×2): filled", "0.57 (×2): filled", "2.19: filled", "2.29: filled", "2.64: filled", "4.01: filled", "4.73: empty", "4.79: empty"]}, "charge_correction_eV": 1.01, "nearest_atoms": ["Mo 0.00 0.00 2.29", "N 0.00 1.60 1.07", "N 1.38 -0.80 1.07", "N -1.38 -0.80 1.07", "B -1.24 2.19 0.73", "B 1.28 -2.17 0.73", "B 2.52 -0.02 0.73", "B 1.24 2.19 0.73", "B -1.28 -2.17 0.73", "B -2.52 -0.02 0.73", "N 2.50 1.45 0.70", "N -2.50 1.45 0.70", "N 0.00 -2.89 0.70"], "next_states_found": [{"higher_by_eV": {"HSE06": 0.16}, "net_spin_μB": 2, "structure": "One Mo lies 1.39 Å along the normal from a site of B, with 3 N at 1.99 Å. The sheet bends by 0.9 Å across the cell."}]}], "run_times": ["r²SCAN+rVV10 single point in our DFT code (50 atoms): 9 s on 4 vCPUs (AMD EPYC).", "r²SCAN+rVV10 rough relaxations of the search, up to eight in turn, in our DFT code, 16 runs (50 atoms): 47 to 6,335 s each on 4 vCPUs (AMD EPYC, Intel Xeon).", "relaxations with a learned potential, and not DFT (50 atoms): 15 s on one shared H100.", "relaxations with the learned potential PET-MAD, and not DFT (50 atoms): 104 s on 16 vCPUs (Intel Xeon).", "r²SCAN+rVV10 single point in our DFT code, 6 runs (162 atoms): 28 to 173 s each on 16 vCPUs (AMD EPYC, Intel Xeon).", "r²SCAN+rVV10 relaxation in our DFT code, 7 runs (162 atoms): 140 to 698 s each on 16 vCPUs (AMD EPYC, Intel Xeon).", "HSE06 single point in our DFT code (162 atoms): 16 s on one H200.", "HSE06 relaxation in our DFT code, 2 runs (162 atoms): 21 to 79 s each on one H100.", "HSE06 relaxation in our DFT code, 4 runs (162 atoms): 386 to 699 s each on 16 vCPUs (AMD EPYC).", "HSE06 search for a lower electronic state in our DFT code, 4 runs (162 atoms): 33 to 42 s each on one H100.", "r²SCAN+rVV10 search for a lower electronic state in our DFT code, 4 runs (162 atoms): 324 to 515 s each on 16 vCPUs (Intel Xeon).", "screened hybrid single point in our DFT code (162 atoms): 33 s on one H200.", "screened hybrid single point with a search for a lower electronic state in our DFT code, 4 runs (162 atoms): 88 to 152 s each on one H100.", "rev-vdW-DF2 single point in our DFT code (162 atoms): 27 s on 16 vCPUs (AMD EPYC).", "rev-vdW-DF2 relaxation with a search for a lower electronic state in our DFT code, 4 runs (162 atoms): 272 to 775 s each on 16 vCPUs (AMD EPYC, AMD EPYC 9755, Intel Xeon).", "r²SCAN+rVV10 spin–orbit single point in our DFT code (162 atoms): 14 s on one H200.", "r²SCAN+rVV10 spin–orbit single point with a search for a lower electronic state in our DFT code, 4 runs (162 atoms): 25 to 34 s each on one H100."]}